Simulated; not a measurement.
{"material": "amorphous Hf₆₁Zr₂₃Sr₁₆ oxide", "family": "amorphous high-κ oxides", "design": {"base": "Hf", "second": "Sr", "second_percent": 16, "third": "Zr", "third_percent": 23, "fourth": null, "fourth_percent": 0, "nitrogen": 0}, "nominal_atomic_percent": {"Hf": 21.48, "O": 64.79, "Sr": 5.63, "Zr": 8.1}, "method": "One cell of this glass, which learned potentials quenched from the melt and DFT then relaxed. One cell's values scatter about the glass's. Springs kept the hot anions from pairing. So fast a quench leaves more disorder than a real glass has, and the composition may really crystallise or unmix. VASP then calculated the cells in r²SCAN+rVV10 at one k-point, without spin. A cell counts as relaxed if no force is over 0.15 eV/Å. A learned potential proposes how the ions follow a strain or a field, and directions in which it slides are pinned. That can leave one cell's modulus a fifth too high. The moduli are Voigt's averages, an upper bound. Neighbours are counted within 1.32 times the cation's usual distance to its three nearest anions, and their means are over the cations. The mean bond length averages each kind of bond's median. The formation energy is from the elements' crystals and molecules, whose runs had their own cutoff and k-meshes, with no correction. The electrons' responses are plain r²SCAN's. The spectrum is of independent electrons on a finer mesh, with the empty bands raised by HSE06's shift. Tauc's line is fitted where α is 30,000 to 200,000 per cm, and no gap is given where it ends well below the cells' lowest transitions. The index is at 633 nm, from ε∞ in a finite field, with that spectrum's dispersion.", "check_against_measurements": {"summary": "Against measurements on dense films and bulk glasses of oxides and oxynitrides, this method's mean error, and its root-mean-square error in a change, were: density 1% low and 5% (45 cases); Young's modulus 18% low and 21% (29 cases); index 1% high and 3% (34 cases); dielectric constant κ 3% low and 37% (76 cases); Tauc gap 13% low and 23% (31 cases, and 1 with no value). Over amorphous materials of all sorts, they were 1% high and 2% for 50 bond lengths, and 1% high and 13% for 53 coordination numbers. No formation energy or thermal conductivity was compared.", "properties": {"density": {"bar": "met", "least_change_taken_as_resolved": "12%"}, "Young's modulus": {"bar": "missed, with an error in a change of 21% (23% among films), against a bar of 11% and 64% for predicting no change", "least_change_taken_as_resolved": "26%"}, "refractive index": {"bar": "missed, with an error in a change of 4.1% among films, against a bar of 3.5% and 19% for predicting no change", "least_change_taken_as_resolved": "7%"}, "dielectric constant κ": {"bar": "missed, with an error in a change of 37% (45% among films), against a bar of 15% and 90% for predicting no change", "least_change_taken_as_resolved": "57%"}, "Tauc gap": {"bar": "missed, with an error in a change of 23%, against a bar of 9% and 39% for predicting no change", "least_change_taken_as_resolved": "26%"}, "mean bond length": {"bar": "missed, with an error in a change of 2.7% among films, against a bar of 2% and 22% for predicting no change", "least_change_taken_as_resolved": "4%"}, "mean coordination number": {"bar": "missed, with an error in a change of 13% (15% among films), against a bar of 10% and 69% for predicting no change", "least_change_taken_as_resolved": "17%"}}}, "atoms_in_the_cell": {"Hf": 22, "O": 66, "Sr": 6, "Zr": 8}, "density_g_per_cm3": 7.579, "youngs_modulus_gpa": 122.902, "mean_coordination": 6.472, "mean_bond_length_angstrom": 2.184, "formation_energy_ev_per_atom": -3.672, "static_dielectric_constant": 19.258, "refractive_index": 2.031, "tauc_gap_ev": 5.394, "bulk_modulus_gpa": 97.86, "shear_modulus_gpa": 47.611, "electronic_dielectric_constant": 4.004, "hse06_gap_between_levels_at_gamma_ev": 5.333, "failures": [], "structure_from_the_learned_potential": {"cubic_cell_side_angstrom": 11.134, "positions_angstrom": {"Hf": [[5.37, 5.293, 3.423], [6.573, 7.577, 1.247], [8.651, 5.59, 2.276], [0.983, 8.341, 7.164], [9.456, 8.1, 10.761], [3.291, 1.045, 0.053], [6.728, 8.193, 4.491], [0.849, 6.403, 0.625], [10.809, 2.754, 10.159], [6.112, 2.261, 1.629], [0.426, 4.59, 3.337], [6.747, 5.318, 6.459], [4.263, 7.732, 6.617], [8.673, 2.786, 4.506], [5.542, 2.324, 5.439], [9.309, 5.58, 8.705], [6.017, 10.284, 10.463], [0.618, 10.954, 9.04], [1.352, 5.365, 8.682], [10.682, 5.721, 5.944], [3.086, 7.283, 2.933], [4.585, 10.229, 2.398]], "O": [[5.267, 7.49, 2.919], [3.793, 6.58, 4.871], [2.555, 7.848, 1.041], [5.206, 4.449, 5.316], [2.7, 9.116, 6.447], [8.335, 9.371, 4.95], [1.347, 2.896, 2.856], [6.466, 9.827, 3.087], [5.079, 9.155, 5.367], [1.594, 9.054, 9.24], [10.9, 4.399, 7.723], [4.34, 8.06, 8.643], [1.268, 6.385, 2.754], [7.686, 1.006, 1.932], [2.392, 6.56, 7.239], [2.534, 3.886, 7.766], [3.719, 5.415, 2.315], [7.394, 0.594, 10.227], [10.598, 5.008, 1.537], [6.552, 7.565, 6.662], [7.216, 5.304, 8.538], [0.179, 7.646, 5.486], [1.427, 5.003, 5.127], [2.821, 0.309, 1.918], [8.828, 5.803, 6.648], [8.516, 7.531, 9.006], [9.573, 10.354, 2.204], [2.333, 6.425, 10.172], [6.59, 5.505, 1.874], [7.162, 1.276, 4.699], [1.369, 0.972, 10.606], [6.92, 6.124, 4.567], [9.759, 1.072, 4.32], [5.281, 0.492, 0.926], [2.005, 0.727, 7.77], [3.335, 2.863, 5.264], [5.625, 6.797, 10.685], [5.35, 2.933, 7.377], [7.481, 3.432, 5.979], [6.566, 9.3, 8.876], [6.307, 3.355, 0.13], [10.657, 6.378, 10.181], [4.908, 5.854, 7.36], [4.604, 0.624, 3.846], [1.966, 0.644, 4.527], [9.924, 5.885, 3.923], [8.22, 3.676, 2.841], [3.857, 2.604, 1.337], [4.064, 2.244, 9.745], [3.17, 9.267, 3.497], [10.056, 10.068, 10.216], [10.418, 3.682, 4.964], [1.159, 4.099, 10.314], [10.109, 1.661, 0.541], [3.911, 10.492, 10.128], [10.95, 9.953, 7.391], [9.222, 3.856, 9.774], [5.046, 9.02, 0.734], [10.891, 7.981, 1.035], [8.018, 7.591, 2.808], [5.332, 3.114, 3.335], [11.031, 6.769, 7.84], [8.359, 6.639, 0.498], [10.602, 1.464, 8.657], [7.674, 9.223, 0.287], [4.523, 0.75, 6.484]], "Sr": [[7.073, 2.812, 9.133], [0.394, 0.676, 2.43], [4.24, 4.649, 11.072], [0.443, 1.861, 6.207], [8.512, 9.447, 7.414], [10.343, 8.271, 3.42]], "Zr": [[3.183, 2.096, 3.262], [8.165, 10.96, 3.608], [3.275, 4.861, 6.066], [3.42, 10.642, 5.317], [3.215, 8.432, 10.272], [8.876, 0.113, 0.425], [6.313, 7.213, 8.867], [3.564, 2.06, 7.874]]}}, "structure_relaxed_by_dft": {"cubic_cell_side_angstrom": 11.098, "positions_angstrom": {"Hf": [[5.333, 5.277, 3.419], [6.54, 7.574, 1.247], [8.596, 5.562, 2.249], [0.966, 8.318, 7.151], [9.433, 8.069, 10.717], [3.307, 1.057, 0.048], [6.695, 8.153, 4.479], [0.855, 6.346, 0.612], [10.816, 2.742, 10.162], [6.132, 2.276, 1.642], [0.405, 4.562, 3.317], [6.715, 5.279, 6.447], [4.238, 7.714, 6.59], [8.634, 2.75, 4.479], [5.529, 2.306, 5.416], [9.273, 5.556, 8.677], [6.006, 10.266, 10.428], [0.629, 10.923, 9.004], [1.345, 5.365, 8.659], [10.639, 5.706, 5.916], [3.057, 7.264, 2.935], [4.563, 10.209, 2.401]], "O": [[5.229, 7.467, 2.915], [3.776, 6.549, 4.858], [2.537, 7.829, 1.052], [5.176, 4.431, 5.306], [2.683, 9.083, 6.427], [8.314, 9.309, 4.932], [1.343, 2.879, 2.837], [6.448, 9.765, 3.054], [5.059, 9.141, 5.349], [1.598, 9.038, 9.211], [10.877, 4.386, 7.69], [4.323, 8.056, 8.602], [1.251, 6.344, 2.743], [7.673, 0.978, 1.918], [2.37, 6.542, 7.226], [2.516, 3.87, 7.773], [3.686, 5.391, 2.298], [7.388, 0.601, 10.171], [10.537, 4.967, 1.523], [6.508, 7.53, 6.63], [7.183, 5.279, 8.521], [0.19, 7.625, 5.457], [1.419, 4.968, 5.112], [2.817, 0.308, 1.9], [8.783, 5.759, 6.624], [8.482, 7.513, 8.963], [9.549, 10.296, 2.182], [2.346, 6.423, 10.131], [6.54, 5.496, 1.856], [7.134, 1.246, 4.662], [1.379, 1.027, 10.545], [6.896, 6.088, 4.547], [9.733, 1.048, 4.312], [5.286, 0.495, 0.934], [2.022, 0.702, 7.711], [3.323, 2.832, 5.274], [5.572, 6.802, 10.651], [5.329, 2.963, 7.355], [7.45, 3.39, 5.958], [6.539, 9.277, 8.84], [6.321, 3.357, 0.134], [10.632, 6.358, 10.131], [4.88, 5.837, 7.354], [4.591, 0.627, 3.85], [1.95, 0.64, 4.509], [9.874, 5.86, 3.896], [8.128, 3.634, 2.816], [3.881, 2.598, 1.339], [4.087, 2.265, 9.724], [3.139, 9.246, 3.502], [10.045, 10.033, 10.18], [10.365, 3.671, 4.926], [1.16, 4.151, 10.353], [10.097, 1.661, 0.57], [3.913, 10.488, 10.076], [10.907, 9.939, 7.364], [9.221, 3.836, 9.747], [4.997, 9.006, 0.727], [10.854, 7.928, 1.029], [7.983, 7.554, 2.791], [5.31, 3.106, 3.342], [10.968, 6.754, 7.803], [8.314, 6.617, 0.479], [10.58, 1.477, 8.629], [7.644, 9.203, 0.283], [4.556, 0.745, 6.487]], "Sr": [[7.067, 2.808, 9.108], [0.414, 0.631, 2.455], [4.238, 4.636, 11.025], [0.458, 1.891, 6.183], [8.479, 9.443, 7.385], [10.323, 8.236, 3.396]], "Zr": [[3.177, 2.098, 3.252], [8.144, 10.894, 3.586], [3.256, 4.838, 6.065], [3.405, 10.617, 5.329], [3.23, 8.404, 10.258], [8.866, 0.113, 0.411], [6.284, 7.191, 8.831], [3.57, 2.051, 7.855]]}}, "run_times": ["melt and quench on the learned potential PET-MAD-S 1.6 (with VASP's single points, to correct its pressure), 6 runs (97 to 102 atoms): 6,434 to 7,731 s each on 4 vCPUs (AMD EPYC).", "r²SCAN+rVV10 relaxation in VASP, 6 runs (97 to 102 atoms): 414 to 948 s each on 16 vCPUs (AMD EPYC).", "r²SCAN response to a field in VASP, 4 runs (97 to 102 atoms): 965 to 1,862 s each on 16 vCPUs (AMD EPYC, Intel Xeon).", "r²SCAN+rVV10 force constants in VASP, 4 runs (97 to 102 atoms): 756 to 1,417 s each on 16 vCPUs (AMD EPYC).", "r²SCAN+rVV10 elastic constants in VASP, 6 runs (97 to 102 atoms): 1,323 to 1,867 s each on 16 vCPUs (AMD EPYC, Intel Xeon).", "HSE06 levels in VASP, 4 runs (97 to 102 atoms): 296 to 386 s each on 16 vCPUs (AMD EPYC, Intel Xeon).", "r²SCAN optical spectrum in VASP, 4 runs (97 to 102 atoms): 658 to 1,226 s each on 16 vCPUs (AMD EPYC, Intel Xeon)."]}